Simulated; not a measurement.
{"formula": "Ca2AgGaF8", "space_group": "Cmmm", "property": "effective masses", "method": {"name": "r²SCAN without spin–orbit coupling or phonons, as the bare bands' conductivity masses, averaged over each edge's carriers at 300 K", "program": "The DFT code and BoltzTraP2 26.3.1", "known_error": "We have no test on bands as narrow as its holes', whose masses depend strongly on the functional, and whose real carriers often hop as small polarons, while in our tests the electrons' masses of 12 semiconductors were 8% off HSE06's."}, "notes": ["A carrier's mass is the harmonic mean over directions.", "The distance to the next band is the least at one k-point, among the states within 0.1 eV of the edge.", "Values are capped at 50 mₑ. A heavier mass is only rough, and the interpolation's noise can make it far too light.", "Coordinates of k are in the reciprocal axes of the conventional cell.", "The remaining notes are on the crystal's structure and ground state.", "r²SCAN puts Cu's and Ag's filled d levels too high, so such a compound's gap is typically 1 to 2 eV too narrow, and can close."], "structure": {"cell": {"a": 6.958, "b": 7.041, "c": 7.173}, "sites": [["Ag", "2a", 0, 0, 0], ["Ca", "4l", 0, 0.5, 0.2543], ["Ga", "2d", 0, 0, 0.5], ["F", "4g", 0.3158, 0, 0], ["F", "4h", 0.2787, 0, 0.5], ["F", "8n", 0, 0.1866, 0.3117]], "relaxed_in": "r²SCAN", "starting_structure": "a calculated one from the Alexandria database"}, "values": {"electron_mass_mₑ": 0.62, "electron_masses_by_direction_mₑ": {"along a": 0.57, "along c": 0.63, "along b": 0.68}, "electron_density_of_states_mass_mₑ": 0.62, "effective_density_of_conduction_states_at_300_K_per_cm3": 1.2e+19, "conduction_bottom_at": "Γ", "distance_to_the_next_conduction_band_eV": 2.84, "hole_mass_mₑ": 4.1, "hole_masses_by_direction_mₑ": {"along a": 1.8, "along c": 5.7, "along b": "over 50"}, "hole_density_of_states_mass_mₑ": 10, "effective_density_of_valence_states_at_300_K_per_cm3": 7.9e+20, "valence_top_at": "zone-boundary point k = (0.5, 0.5, 0.5)", "distance_to_the_next_valence_band_eV": 0.85}, "ground_state": {"method": "r²SCAN", "program": "dft", "energy_above_hull_meV_per_atom": 51, "magnetic_order": "none"}, "notes_on_the_results": {"notes": ["Holes, whose edge lies at the zone-boundary point k = (0.5, 0.5, 0.5): 1.82 mₑ along a, 5.66 along c and 210 along b, with a harmonic mean of 4.10. Their density-of-states mass, with all bands and valleys, is 9.99 mₑ. At the edge's own wavevector, the next band lies 1.10 eV lower. Among the states within 0.1 eV of the edge, that vertical distance falls to about 0.85 eV."]}, "run_times": {"this_property": ["r²SCAN single point with band energies (12 atoms, 72 k-points, bands at 62 k-points): 15 s on 4 vCPUs (AMD EPYC).", "r²SCAN single point with band energies, 4 runs (12 atoms, 72 k-points): from 10 s to 16 s (both of those: bands at 320 k-points) on 16 vCPUs (AMD EPYC), summing to 52 s.", "BoltzTraP2, band interpolation and Boltzmann transport (12 atoms, 2 bands, 554 irreducible k-points): 5 s on 4 vCPUs (AMD EPYC).", "Together these used 15 vCPU-minutes."]}}